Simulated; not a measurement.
{"formula": "TeSe2", "space_group": "C2", "property": "infrared spectrum", "method": {"name": "r²SCAN+rVV10, from the harmonic vibrations at Γ and the Born charges, with the response to a field in r²SCAN", "program": "dft", "known_error": "In our tests of r²SCAN on 200 measured infrared and Raman lines of 41 crystals, half of the frequencies were within 1.6% and nine in ten within 7%, soft ones worst, but no intensity was compared with a measurement."}, "notes": ["By symmetry, the optical modes are 3A + 3B, seen in both Raman and infrared spectra.", "Only a few kinds of bond are examined in naming a mode's motion, so it may also stretch others.", "The lines are at their harmonic, transverse frequencies. Stability away from Γ wasn't calculated. Intensities are areas, averaged over directions and for a mole of the formula as it's written. A relative one has the largest as 100. Brackets give the direction of the field that is absorbed. Only the main shares of the kinetic energy are given.", "The values leave out spin–orbit coupling.", "The remaining notes are on the crystal's structure and ground state.", "Without spin–orbit coupling, a narrow gap in r²SCAN+rVV10 of a compound of Sb, Te, Hg or Tl can be too wide as well as too narrow."], "structure": {"cell": {"a": 7.6, "b": 4.257, "c": 5.345, "beta": 91.11}, "sites": [["Te", "2a", 0, 0, 0], ["Se", "4c", 0.1157, 0.6172, 0.6599]], "relaxed_in": "r²SCAN+rVV10", "starting_structure": "a calculated one from the Materials Project"}, "values": {"infrared_active_lines": 6, "strongest_line_cm-1": 112, "its_intensity_km_per_mol": 136, "total_intensity_km_per_mol": 277, "highest_polar_longitudinal_frequency_cm-1": 195, "lines": [{"frequency_cm-1": 104, "symmetry": "B (⊥ b)", "relative_intensity": 50, "raman_active": true, "kinetic_energy": "Se 55%, Te 45%"}, {"frequency_cm-1": 112, "symmetry": "A (∥ b)", "relative_intensity": 100, "raman_active": true, "kinetic_energy": "Se 58%, Te 42%"}, {"frequency_cm-1": 131, "symmetry": "B (⊥ b)", "relative_intensity": 32, "raman_active": true, "kinetic_energy": "Se 80%, Te 20%"}, {"frequency_cm-1": 184, "symmetry": "A (∥ b)", "relative_intensity": 3, "raman_active": true, "kinetic_energy": "Se 86%"}, {"frequency_cm-1": 186, "symmetry": "B (⊥ b)", "relative_intensity": 19, "raman_active": true, "kinetic_energy": "Se 54%, Te 46%"}, {"frequency_cm-1": 195, "symmetry": "A (∥ b)", "relative_intensity": 0, "raman_active": true, "kinetic_energy": "Se 100%", "motion": "stretches Se–Se"}]}, "ground_state": {"method": "r²SCAN+rVV10", "program": "dft", "energy_above_hull_meV_per_atom": 0, "magnetic_order": "none"}, "notes_on_the_results": {"notes": ["The Born charges, as means over directions and each element's atoms, are 1.10 for Te and −0.55 for Se. A line's dipole needn't follow from the mean Born charges, since their principal values run from −1.81 to 3.01 for Te and from −2.12 to 0.99 for Se."]}, "run_times": {"this_property": ["r²SCAN+rVV10 finite-difference Γ-point phonons with their ground state (3 atoms, 240 k-points): 23 s on 16 vCPUs (AMD EPYC).", "r²SCAN DFPT permittivity and Born charges with their ground state (3 atoms, 240 k-points, further k-points of its own for the field's response): 3.6 min on 4 vCPUs (AMD EPYC 7R43).", "Together these used 20 vCPU-minutes."]}}